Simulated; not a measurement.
{"material": "K₀.₅Na₀.₅NbO₃/K₀.₅Ag₀.₅Ta₀.₂₅Nb₀.₇₅O₃ on K₀.₅Ag₀.₅Ta₀.₂₅Nb₀.₇₅O₃(001)", "family": "junctions of perovskite oxides", "design": {"substrate": "K0.5Ag0.5Ta0.25Nb0.75O3", "face": "001", "first": "K0.5Na0.5NbO3", "second": "K0.5Ag0.5Ta0.25Nb0.75O3"}, "junction": "K₀.₅Na₀.₅NbO₃/K₀.₅Ag₀.₅Ta₀.₂₅Nb₀.₇₅O₃ on K₀.₅Ag₀.₅Ta₀.₂₅Nb₀.₇₅O₃(001)", "structure": "perovskite", "substrate": "K₀.₅Ag₀.₅Ta₀.₂₅Nb₀.₇₅O₃", "face": "(001)", "method": {"program": "dft", "version": "0.2.0 for most permittivities and relaxations of superlattices", "settings": "PAW at 520 eV. Each layer is relaxed in r²SCAN as a strained bulk crystal. Its band edges are those of a dielectric-dependent hybrid, which is PBE0 with its share of exact exchange set once to the inverse of the layer's electronic permittivity in r²SCAN. r²SCAN adds the shifts from a finer k-mesh and from spin–orbit coupling. The potentials at the atoms of an r²SCAN superlattice line up the two layers, whose middles are held while the interfaces relax, and the barriers are the mean of its two interfaces'."}, "check_against_measurements": {"summary": "The barrier for holes was compared with five measured junctions (Schafranek et al., 2011; Treske et al., 2015; Baniecki et al., 2017; Kim et al., 2019; Hoffmann et al., 2026), which are too few for a verdict. Two of the five are photoemission values that their authors think 0.3 and 0.4 eV too small, and two more junctions were left out since laboratories disagree. Its mean error was 0.58 eV in a value, more than the measured values' mean size of 0.34 eV, and 0.43 eV in a change between two junctions, which beats predicting no change (0.73 eV) only through one of the five. Two barriers calculated as 1.1 eV were measured as 0.16 and 0.30 eV, and one calculated as −0.54 eV as 0.15 eV. HSE06, which hadn't been chosen beforehand, did better on the same five, with 0.37 eV in a value and 0.16 eV in a change. The barrier for electrons did worse than predicting no change, with a mean error of 1.2 eV on six junctions, whose values were derived from valence offsets and gaps, or from tunnelling fits that their authors call underestimates (Kim et al., 2017 and 2019; Cho et al., 2021). Alloys and the gaps are unchecked.", "properties": {"barrier for holes": {"bar": "missed, with too few cases, an error in a change of 0.43 eV, against a bar of 0.35 and 0.73 for predicting no change, and an error in a value of 0.58 eV, against a bar of 0.17", "least_change_taken_as_resolved": "0.75 eV"}}, "failed": {"barrier for electrons": "an error in a change of 0.83 eV, against a bar of 0.13 and 0.27 for predicting no change"}}, "warnings": "An alloy is one small ordered cell, the interfaces are undoped, and the atoms don't vibrate. Whether a layer could be grown, or would relax its strain, separate or take another structure, is untested. Each bulk layer keeps a centre of inversion, so a ferroelectric is calculated unpolarised. The superlattice's free planes can polarise. In five junctions with a titanate, barring their moves in the plane changed the r²SCAN line-up by up to 0.05 eV. Relaxed in the DFT code's r²SCAN, eleven alloys' lattice constants lay from 0.1% below to 0.8% above the interpolated ones, so an alloy's strains can be out by that much. Two B cations in equal amounts are in rock-salt order, whose gap may be far from a random alloy's. The layers share an AO plane at one interface and a BO₂ plane at the other, and the barriers are the mean of the two. Those planes leave no charge even where the cations' valences differ, so any electron gas is left out.", "definitions": "The barrier for electrons is the second layer's conduction edge less the first's, and that for holes is the first's valence edge less the second's. Of the four methods, the last is the result, and the only one that the check against measurements speaks of. The substrate only sets the lattice in the plane. Strain is positive under tension, against a lattice that in an alloy is interpolated linearly between calculated ones.", "barriers_from_the_first_layer_into_the_second_eV": {"r²SCAN": {"electrons": 0.0, "holes": -0.16}, "HSE06": {"electrons": 0.004, "holes": -0.153}, "dielectric-dependent hybrid": {"electrons": -0.02, "holes": -0.222}, "that hybrid with spin–orbit coupling": {"electrons": 0.01, "holes": -0.229}}, "calculated_alignment": "between straddling and staggered, as one barrier is under 0.1 eV", "layers": [{"material": "K₀.₅Na₀.₅NbO₃", "is_an_ordered_model_of_an_alloy": true, "strains_along_the_cell_vectors_in_the_plane_percent": [0.54, 0.54], "principal_strains_in_the_plane_percent": [0.54, 0.54], "strain_along_the_growth_percent": 0.91, "mean_bonds_A": {"Nb–O": 1.983}, "mean_B_O_B_angles_degrees": {"in the plane": 179.0, "across the plane": 179.8}, "electronic_permittivity_r2scan": 5.57, "share_of_exact_exchange": 0.18, "orbitals_of_the_edges_r2scan": {"valence": {"O 2p": 1.0}, "conduction": {"Nb 4d": 1.0}}, "gap_eV": {"r²SCAN": 2.022, "HSE06": 2.908, "dielectric-dependent hybrid": 3.061, "that hybrid with spin–orbit coupling": 3.016}, "structure_before_relaxing_A": {"symbols": ["O", "O", "O", "O", "O", "O", "O", "O", "O", "O", "O", "O", "Nb", "Nb", "Nb", "Nb", "K", "Na", "K", "Na"], "cell": [[5.602, 0.0, 0.0], [0.0, 5.602, 0.0], [0.0, 0.0, 7.854653]], "positions": [[1.26045, 1.54055, -0.196366], [4.06145, 1.26045, 0.196366], [1.54055, 4.34155, -0.196366], [4.34155, 4.06145, 0.196366], [0.2801, 0.0, 1.963663], [2.5209, 2.801, 1.963663], [1.26045, 1.54055, 4.123693], [4.06145, 1.26045, 3.73096], [1.54055, 4.34155, 4.123693], [4.34155, 4.06145, 3.73096], [-0.2801, 0.0, 5.89099], [3.0811, 2.801, 5.89099], [0.0, 0.0, 0.0], [2.801, 2.801, 0.0], [0.0, 0.0, 3.927327], [2.801, 2.801, 3.927327], [2.801, 0.0, 1.963663], [0.0, 2.801, 1.963663], [2.801, 0.0, 5.89099], [0.0, 2.801, 5.89099]]}, "structure_after_relaxing_A": {"symbols": ["O", "O", "O", "O", "O", "O", "O", "O", "O", "O", "O", "O", "Nb", "Nb", "Nb", "Nb", "K", "Na", "K", "Na"], "cell": [[5.602, 0.0, 0.0], [0.0, 5.602, 0.0], [0.0, 0.0, 7.951556]], "positions": [[1.388715, 1.412284, 7.95107], [4.214163, 1.413164, -0.002989], [1.387837, 4.188836, 7.954545], [4.213285, 4.189716, 0.000486], [-0.001476, 0.002932, 1.987889], [2.803102, 2.798861, 1.987889], [1.388715, 1.412284, 3.976264], [4.214163, 1.413164, 3.978767], [1.387837, 4.188836, 3.972789], [4.213285, 4.189716, 3.975292], [5.603476, -0.002932, 5.963667], [2.798898, 2.803139, 5.963667], [-0.0, -0.0, 0.0], [2.801, 2.801, 0.0], [-0.0, -0.0, 3.975778], [2.801, 2.801, 3.975778], [2.800999, -0.000617, 1.987889], [-0.000273, 2.800837, 1.987889], [2.801001, 0.000617, 5.963667], [0.000273, 2.801163, 5.963667]]}}, {"material": "K₀.₅Ag₀.₅Ta₀.₂₅Nb₀.₇₅O₃", "is_an_ordered_model_of_an_alloy": true, "strains_along_the_cell_vectors_in_the_plane_percent": [0.0, 0.0], "principal_strains_in_the_plane_percent": [0.0, 0.0], "strain_along_the_growth_percent": 0.59, "mean_bonds_A": {"Ta–O": 1.983, "Nb–O": 1.985}, "mean_B_O_B_angles_degrees": {"in the plane": 179.8, "across the plane": 179.9}, "electronic_permittivity_r2scan": 5.96, "share_of_exact_exchange": 0.168, "orbitals_of_the_edges_r2scan": {"valence": {"O 2p": 0.827, "Ag 4d": 0.171}, "conduction": {"Nb 4d": 0.988, "Ag 4d": 0.012}}, "gap_eV": {"r²SCAN": 1.862, "HSE06": 2.758, "dielectric-dependent hybrid": 2.819, "that hybrid with spin–orbit coupling": 2.798}, "structure_before_relaxing_A": {"symbols": ["O", "O", "O", "O", "O", "O", "O", "O", "O", "O", "O", "O", "Ta", "Nb", "Nb", "Nb", "K", "Ag", "K", "Ag"], "cell": [[5.602, 0.0, 0.0], [0.0, 5.602, 0.0], [0.0, 0.0, 7.922]], "positions": [[1.26045, 1.54055, -0.198061], [4.06145, 1.26045, 0.198061], [1.54055, 4.34155, -0.198061], [4.34155, 4.06145, 0.198061], [0.280085, 0.0, 1.9805], [2.520915, 2.801, 1.9805], [1.26045, 1.54055, 4.159061], [4.06145, 1.26045, 3.762939], [1.54055, 4.34155, 4.159061], [4.34155, 4.06145, 3.762939], [-0.280085, 0.0, 5.9415], [3.081085, 2.801, 5.9415], [0.0, 0.0, 0.0], [2.801, 2.801, 0.0], [0.0, 0.0, 3.961], [2.801, 2.801, 3.961], [2.801, 0.0, 1.9805], [0.0, 2.801, 1.9805], [2.801, 0.0, 5.9415], [0.0, 2.801, 5.9415]]}, "structure_after_relaxing_A": {"symbols": ["O", "O", "O", "O", "O", "O", "O", "O", "O", "O", "O", "O", "Ta", "Nb", "Nb", "Nb", "K", "Ag", "K", "Ag"], "cell": [[5.602, 0.0, 0.0], [0.0, 5.602, 0.0], [-0.000152, 0.000138, 7.968473]], "positions": [[1.403383, 1.396487, 7.970975], [4.204057, 1.40188, 8.3e-05], [1.397791, 4.200258, 7.96839], [4.198465, 4.20565, -0.002502], [-0.001425, -0.002136, 1.9903], [2.803094, 2.802377, 1.992553], [1.402332, 1.398133, 3.981695], [4.202947, 1.401596, 3.984156], [1.398901, 4.200542, 3.984317], [4.199516, 4.204005, 3.986778], [5.603273, 0.002274, 5.978173], [2.798754, 2.79976, 5.97592], [0.0, -0.0, 0.0], [2.801, 2.801, 0.0], [-7.6e-05, 6.9e-05, 3.984237], [2.800924, 2.801069, 3.984237], [2.800767, -9.9e-05, 1.995202], [-0.000119, 2.801174, 1.996404], [2.80108, 0.000236, 5.973271], [-3.3e-05, 2.800963, 5.972069]]}}], "superlattice": {"thicknesses_A": {"K₀.₅Ag₀.₅Ta₀.₂₅Nb₀.₇₅O₃": 21.9, "K₀.₅Na₀.₅NbO₃": 25.8}, "atoms_held": [1, 3, 6, 8, 11, 14, 17, 20, 23, 26, 29, 31, 34, 36, 39, 42, 45, 48, 51, 53, 56, 59, 63, 66, 70, 73, 76, 79, 82, 85, 89, 92, 95, 98, 102, 105, 108, 111, 115, 118], "structure_before_relaxing_A": {"symbols": ["O", "O", "O", "O", "O", "O", "O", "O", "O", "O", "O", "O", "O", "O", "O", "O", "O", "O", "O", "O", "O", "O", "O", "O", "O", "O", "O", "O", "O", "O", "O", "O", "O", "Ta", "Ta", "Ta", "Nb", "Nb", "Nb", "Nb", "Nb", "Nb", "Nb", "Nb", "K", "K", "K", "Ag", "Ag", "Ag", "K", "K", "Ag", "Ag", "Ag", "O", "O", "O", "O", "O", "O", "O", "O", "O", "O", "O", "O", "O", "O", "O", "O", "O", "O", "O", "O", "O", "O", "O", "O", "O", "O", "O", "O", "O", "O", "O", "O", "O", "O", "O", "O", "O", "O", "O", "Nb", "Nb", "Nb", "Nb", "Nb", "Nb", "Nb", "Nb", "Nb", "Nb", "Nb", "Nb", "Nb", "K", "K", "K", "Na", "Na", "Na", "K", "K", "K", "K", "Na", "Na", "Na"], "cell": [[5.602, 0.0, 0.0], [0.0, 5.602, 0.0], [-0.000418, 0.000379, 47.755858]], "positions": [[1.403535, 1.396349, 0.002502], [1.403383, 1.396487, 7.970975], [1.403231, 1.396625, 15.939448], [4.203905, 1.402018, 7.968556], [4.203753, 1.402156, 15.937029], [1.397525, 4.2005, 47.755775], [1.397791, 4.200258, 7.96839], [1.397639, 4.200396, 15.936863], [4.198313, 4.205788, 7.965971], [4.198161, 4.205926, 15.934444], [5.600575, 5.599864, 1.9903], [5.600423, 5.600002, 9.958773], [5.600271, 5.60014, 17.927246], [2.803094, 2.802377, 1.992553], [2.802942, 2.802515, 9.961026], [2.80279, 2.802653, 17.929499], [1.402332, 1.398133, 3.981695], [1.40218, 1.398271, 11.950168], [1.402028, 1.398409, 19.918641], [4.202947, 1.401596, 3.984156], [4.202795, 1.401734, 11.952629], [4.202643, 1.401872, 19.921102], [1.398901, 4.200542, 3.984317], [1.398749, 4.20068, 11.95279], [1.398597, 4.200818, 19.921263], [4.199516, 4.204005, 3.986778], [4.199364, 4.204143, 11.955251], [4.199212, 4.204281, 19.923724], [0.001273, 0.002274, 5.978173], [0.001121, 0.002412, 13.946646], [2.798754, 2.79976, 5.97592], [2.798602, 2.799898, 13.944393], [2.79845, 2.800036, 21.912866], [0.0, 0.0, -0.0], [5.601848, 0.000138, 7.968473], [5.601696, 0.000276, 15.936946], [2.800848, 2.801138, 7.968473], [2.800696, 2.801276, 15.936946], [5.601924, 6.9e-05, 3.984237], [5.601772, 0.000207, 11.95271], [5.60162, 0.000345, 19.921183], [2.800924, 2.801069, 3.984237], [2.800772, 2.801207, 11.95271], [2.80062, 2.801345, 19.921183], [2.800767, 5.601901, 1.995202], [2.800615, 5.602039, 9.963675], [2.800463, 0.000177, 17.932148], [5.601881, 2.801174, 1.996404], [5.601729, 2.801312, 9.964877], [5.601577, 2.80145, 17.93335], [2.80108, 0.000236, 5.973271], [2.800928, 0.000374, 13.941744], [-3.3e-05, 2.800963, 5.972069], [5.601815, 2.801101, 13.940542], [5.601663, 2.801239, 21.909015], [1.388297, 1.412664, 23.900704], [1.388297, 1.412664, 31.85226], [1.388297, 1.412664, 39.803816], [4.213745, 1.413544, 23.898201], [4.213745, 1.413544, 31.849757], [4.213745, 1.413544, 39.801313], [4.213745, 1.413544, 47.752869], [1.387419, 4.189216, 23.904179], [1.387419, 4.189216, 31.855735], [1.387419, 4.189216, 39.807291], [4.212867, 4.190096, 23.901676], [4.212867, 4.190096, 31.853232], [4.212867, 4.190096, 39.804788], [4.213285, 4.189716, 0.000486], [5.600106, 0.003312, 25.889079], [5.600106, 0.003312, 33.840635], [5.600106, 0.003312, 41.792191], [2.802684, 2.799241, 25.889079], [2.802684, 2.799241, 33.840635], [2.802684, 2.799241, 41.792191], [1.388297, 1.412664, 27.877454], [1.388297, 1.412664, 35.82901], [1.388297, 1.412664, 43.780566], [4.213745, 1.413544, 27.879957], [4.213745, 1.413544, 35.831513], [4.213745, 1.413544, 43.783069], [1.387419, 4.189216, 27.873979], [1.387419, 4.189216, 35.825535], [1.387419, 4.189216, 43.777091], [4.212867, 4.190096, 27.876482], [4.212867, 4.190096, 35.828038], [4.212867, 4.190096, 43.779594], [0.001058, 5.599448, 21.913301], [0.001058, 5.599448, 29.864857], [0.001058, 5.599448, 37.816413], [0.001058, 5.599448, 45.767969], [2.79848, 2.803519, 29.864857], [2.79848, 2.803518, 37.816413], [2.79848, 2.803519, 45.767969], [5.601582, 0.00038, 23.90119], [5.601582, 0.00038, 31.852746], [5.601582, 0.00038, 39.804302], [2.800582, 2.80138, 23.90119], [2.800582, 2.80138, 31.852746], [2.800582, 2.80138, 39.804302], [2.801, 2.801, 0.0], [5.601582, 0.00038, 27.876968], [5.601582, 0.00038, 35.828524], [5.601582, 0.00038, 43.78008], [2.800582, 2.80138, 27.876968], [2.800582, 2.80138, 35.828524], [2.800582, 2.80138, 43.78008], [2.800581, 5.601762, 25.889079], [2.800581, 5.601763, 33.840635], [2.800581, 5.601763, 41.792191], [5.601309, 2.801217, 25.889079], [5.601309, 2.801216, 33.840635], [5.601309, 2.801216, 41.792191], [2.800583, 0.000997, 21.913301], [2.800583, 0.000997, 29.864857], [2.800583, 0.000997, 37.816413], [2.800583, 0.000997, 45.767969], [-0.000145, 2.801542, 29.864857], [-0.000145, 2.801542, 37.816413], [-0.000145, 2.801542, 45.767969]]}, "structure_after_relaxing_A": {"symbols": ["O", "O", "O", "O", "O", "O", "O", "O", "O", "O", "O", "O", "O", "O", "O", "O", "O", "O", "O", "O", "O", "O", "O", "O", "O", "O", "O", "O", "O", "O", "O", "O", "O", "Ta", "Ta", "Ta", "Nb", "Nb", "Nb", "Nb", "Nb", "Nb", "Nb", "Nb", "K", "K", "K", "Ag", "Ag", "Ag", "K", "K", "Ag", "Ag", "Ag", "O", "O", "O", "O", "O", "O", "O", "O", "O", "O", "O", "O", "O", "O", "O", "O", "O", "O", "O", "O", "O", "O", "O", "O", "O", "O", "O", "O", "O", "O", "O", "O", "O", "O", "O", "O", "O", "O", "O", "Nb", "Nb", "Nb", "Nb", "Nb", "Nb", "Nb", "Nb", "Nb", "Nb", "Nb", "Nb", "Nb", "K", "K", "K", "Na", "Na", "Na", "K", "K", "K", "K", "Na", "Na", "Na"], "cell": [[5.602, 0.0, 0.0], [0.0, 5.602, 0.0], [-0.000418, 0.000379, 47.755858]], "positions": [[1.395348, 1.406491, -0.015642], [1.403383, 1.396487, 7.970975], [1.40216, 1.397595, 15.938448], [4.203905, 1.402018, 7.968556], [4.202463, 1.401392, 15.936138], [1.397896, 4.199004, 47.740218], [1.397791, 4.200258, 7.96839], [1.398331, 4.201342, 15.936618], [4.198313, 4.205788, 7.965971], [4.198667, 4.205112, 15.934343], [5.602779, 5.601399, 1.990206], [5.600423, 5.600002, 9.958773], [5.599804, 5.601212, 17.925356], [2.801338, 2.801994, 1.992142], [2.802942, 2.802515, 9.961026], [2.801777, 2.801924, 17.928577], [1.402486, 1.398593, 3.982426], [1.40218, 1.398271, 11.950168], [1.400803, 1.398734, 19.919322], [4.20278, 1.401275, 3.983381], [4.202795, 1.401734, 11.952629], [4.201064, 1.401159, 19.921229], [1.399761, 4.201333, 3.984085], [1.398749, 4.20068, 11.95279], [1.39857, 4.201218, 19.919598], [4.200022, 4.204157, 3.98476], [4.199364, 4.204143, 11.955251], [4.198449, 4.203664, 19.921605], [0.001127, 0.001872, 5.978216], [0.001121, 0.002412, 13.946646], [2.799712, 2.800003, 5.975991], [2.798602, 2.799898, 13.944393], [2.79791, 2.80115, 21.911943], [0.000526, 0.00057, -0.000234], [5.601848, 0.000138, 7.968473], [5.601427, 0.000426, 15.936084], [2.800848, 2.801138, 7.968473], [2.800382, 2.801325, 15.936257], [5.602411, 0.000422, 3.984215], [5.601772, 0.000207, 11.95271], [5.600712, 0.000246, 19.918573], [2.801156, 2.801257, 3.983844], [2.800772, 2.801207, 11.95271], [2.799751, 2.801388, 19.919279], [2.801686, 5.602484, 1.9906], [2.800615, 5.602039, 9.963675], [2.800064, 0.000445, 17.931706], [5.601087, 2.8023, 1.994849], [5.601729, 2.801312, 9.964877], [5.601043, 2.801451, 17.93233], [2.801164, 0.000165, 5.972488], [2.800928, 0.000374, 13.941744], [0.000299, 2.800997, 5.974152], [5.601815, 2.801101, 13.940542], [5.600633, 2.801511, 21.917419], [1.392856, 1.406392, 23.918592], [1.388297, 1.412664, 31.85226], [1.383151, 1.418037, 39.804028], [4.20634, 1.406726, 23.916978], [4.213745, 1.413544, 31.849757], [4.20868, 1.40807, 39.802472], [4.208206, 1.404874, 47.741589], [1.39271, 4.195221, 23.919537], [1.387419, 4.189216, 31.855735], [1.39325, 4.194785, 39.80642], [4.205891, 4.195486, 23.917951], [4.212867, 4.190096, 31.853232], [4.218581, 4.184754, 39.804903], [4.212122, 4.194113, -0.015009], [5.599629, 0.000861, 25.890878], [5.600106, 0.003312, 33.840635], [5.602131, 0.001609, 41.793246], [2.80086, 2.799995, 25.891074], [2.802684, 2.799241, 33.840635], [2.801636, 2.800446, 41.792071], [1.38665, 1.413248, 27.878498], [1.388297, 1.412664, 35.82901], [1.394432, 1.407891, 43.780104], [4.212679, 1.412783, 27.880103], [4.213745, 1.413544, 35.831513], [4.220488, 1.419, 43.779846], [1.38715, 4.189239, 27.876731], [1.387419, 4.189216, 35.825535], [1.383196, 4.183925, 43.779545], [4.213123, 4.188758, 27.878307], [4.212867, 4.190096, 35.828038], [4.209193, 4.195351, 43.778892], [-0.000484, 5.601312, 21.910947], [0.000517, 5.600112, 29.865457], [0.001058, 5.599448, 37.816413], [0.00105, 5.602218, 45.769912], [2.798605, 2.802843, 29.865523], [2.79848, 2.803518, 37.816413], [2.803132, 2.801727, 45.767245], [5.600471, 1.9e-05, 23.90367], [5.601582, 0.00038, 31.852746], [5.601977, 0.000231, 39.804695], [2.799407, 2.800959, 23.904104], [2.800582, 2.80138, 31.852746], [2.800787, 2.801517, 39.804255], [2.800949, 2.801506, -0.001599], [5.60092, -8e-05, 27.877969], [5.601582, 0.00038, 35.828524], [5.602889, 0.0007, 43.781302], [2.799874, 2.801059, 27.878156], [2.800582, 2.80138, 35.828524], [2.80177, 2.801456, 43.780034], [2.799557, 5.601892, 25.896603], [2.800581, 5.601763, 33.840635], [2.801344, 5.602354, 41.791965], [5.600134, 2.800664, 25.893598], [5.601309, 2.801216, 33.840635], [5.602622, 2.800839, 41.792254], [2.799548, 0.0001, 21.915394], [2.800348, 0.000344, 29.865708], [2.800583, 0.000997, 37.816413], [2.802091, 0.000778, 45.759597], [-0.000325, 2.801512, 29.865516], [-0.000145, 2.801542, 37.816413], [-0.000584, 2.802617, 45.761593]]}}, "run_times": ["r²SCAN relaxation of a strained layer in the DFT code, 4 runs (20 atoms): 49 to 77 s each on 16 vCPUs (AMD EPYC, Intel Xeon).", "r²SCAN bands and permittivity of a strained layer in the DFT code, 2 runs (20 atoms): 128 to 157 s each on 16 vCPUs (AMD EPYC, Intel Xeon).", "r²SCAN, HSE06, dielectric-dependent hybrid and spin–orbit levels of a strained layer in the DFT code, 2 runs (20 atoms): 102 to 189 s each on 16 vCPUs (AMD EPYC).", "r²SCAN relaxation of the superlattice (120 atoms): 154 s on 16 vCPUs (AMD EPYC)."]}